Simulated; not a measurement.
{"formula": "CaLaGa3S7", "space_group": "P2_1", "property": "electronic permittivity and Born charges", "method": {"name": "HSE06 perturbation theory, with the ions held, on the structure from r²SCAN", "program": "dft", "known_error": "In our tests of HSE06 on 19 crystals without moments, the electronic permittivity was typically 2% from the measured one, and at worst 35% too low."}, "notes": ["The indices and the reflectance, at normal incidence, hold well below the gap and above the vibrations, and the polarisability is by Clausius and Mossotti's relation. A single permittivity is a mean over directions, and the single index and the reflectance follow from the mean electronic permittivity. The principal indices are listed lowest first, and the birefringence is their spread.", "Tensors have x along a and y in the plane of a and b, and a Born tensor is that of the atom at its site's listed position, with a row for each direction of the field. An element's sites are numbered in the structure's order.", "The structure's stability wasn't tested in HSE06.", "The remaining notes are on the crystal's structure and ground state.", "The gap in r²SCAN is typically 20 to 30% too narrow, by our tests."], "caution": "Some of these results are doubtful; see the notes after them.", "structure": {"cell": {"a": 6.238, "b": 9.572, "c": 9.63, "beta": 88.98}, "sites": [["Ca", "2a", 0.0386, 0, 0.4218], ["La", "2a", -0.0022, 0.2984, 0.1021], ["Ga", "2a", 0.4534, 0.4969, 0.8986], ["Ga", "2a", 0.4632, 0.7924, 0.5996], ["Ga", "2a", 0.5077, 0.1473, 0.7578], ["S", "2a", 0.184, 0.292, 0.3908], ["S", "2a", 0.1927, 0.0032, 0.1079], ["S", "2a", 0.276, 0.9823, 0.683], ["S", "2a", 0.2497, 0.5739, 0.0856], ["S", "2a", 0.2729, 0.2959, 0.8565], ["S", "2a", 0.2773, 0.7439, 0.4042], ["S", "2a", 0.2954, 0.623, 0.7284]], "relaxed_in": "r²SCAN", "starting_structure": "a calculated one from the Materials Project"}, "values": {"electronic_permittivity": 5.02, "refractive_index": 2.24, "principal_refractive_indices": [2.223, 2.224, 2.275], "birefringence": 0.053, "reflectance_below_the_gap": 0.147, "electronic_polarisability_Å3_per_formula_unit": 39.3, "electronic_permittivity_tensor": [[5.16, 0, -0.06], [0, 4.94, 0], [-0.06, 0, 4.96]], "born_charges_e": [{"site": "Ca", "mean": 2.6, "tensor": [[2.44, -0.3, 0.06], [-0.26, 2.63, -0.36], [0.1, -0.5, 2.72]]}, {"site": "La", "mean": 3.97, "tensor": [[3.92, 0.12, -0.39], [0.1, 4.05, -0.39], [-0.38, -0.24, 3.95]]}, {"site": "Ga1", "mean": 2.51, "tensor": [[2.86, -0.06, 0.07], [0.07, 2.46, -0.11], [0.05, 0.03, 2.23]]}, {"site": "Ga2", "mean": 2.58, "tensor": [[2.79, 0.13, -0.14], [0.02, 2.37, 0.17], [0.19, -0.04, 2.59]]}, {"site": "Ga3", "mean": 2.8, "tensor": [[2.48, -0.04, 0.12], [0.02, 2.9, 0.19], [-0.19, -0.17, 3.02]]}, {"site": "S1", "mean": -2.03, "tensor": [[-2.52, 0.02, -0.31], [0.04, -1.6, -0.07], [-0.24, -0.12, -1.97]]}, {"site": "S2", "mean": -2.09, "tensor": [[-2.54, 0.14, -0.18], [0.13, -2.09, -0.39], [-0.16, -0.3, -1.63]]}, {"site": "S3", "mean": -2.05, "tensor": [[-1.83, -0.33, 0], [-0.28, -2.46, -0.4], [-0.02, -0.21, -1.88]]}, {"site": "S4", "mean": -2.09, "tensor": [[-1.94, -0.22, -0.32], [-0.24, -2.04, -0.2], [-0.15, -0.27, -2.28]]}, {"site": "S5", "mean": -2.08, "tensor": [[-1.93, 0.15, 0.77], [0.06, -2.4, -0.51], [0.69, -0.36, -1.91]]}, {"site": "S6", "mean": -2.0, "tensor": [[-1.59, 0.31, 0.19], [0.27, -1.74, -0.38], [0.1, -0.58, -2.66]]}, {"site": "S7", "mean": -2.13, "tensor": [[-2.13, 0.13, 0.13], [0.1, -2.07, 0.51], [0.01, 0.49, -2.19]]}]}, "ground_state": {"method": "r²SCAN", "program": "dft", "energy_above_hull_meV_per_atom": 13, "magnetic_order": "none"}, "notes_on_the_results": {"notes": ["Those differ slightly, which adds to the error of any difference between the runs, and can by itself fail a check.", "The field's k-mesh was a little too coarse. So HSE06's response is corrected by two thirds of the change that r²SCAN shows from that mesh to a converged one, since HSE06's electronic permittivity changed by about that share in our tests. Uncorrected, the mean electronic permittivity is 4.97."]}, "run_times": {"this_property": ["HSE06 single point (24 atoms, 12 k-points): 32 s on 16 vCPUs (AMD EPYC).", "HSE06 DFPT permittivity and Born charges with their ground state (24 atoms, 12 k-points): 18 min on 32 vCPUs (AMD EPYC).", "r²SCAN DFPT permittivity and Born charges with their ground state (24 atoms, 12 k-points): 2.7 min on 16 vCPUs (Intel Xeon).", "r²SCAN DFPT permittivity and Born charges with their ground state (24 atoms, 24 k-points, further k-points of its own for the field's response): 40 s on 16 vCPUs (AMD EPYC).", "Together these used 11 vCPU-hours."]}}